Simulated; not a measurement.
{"formula": "Ti6AuSn", "space_group": "Pm-3", "property": "electric field gradients and quadrupole couplings", "method": {"name": "r²SCAN", "program": "dft", "known_error": "In our tests on 74 crystals, none a known magnet or with a U, 83 quadrupole couplings lay typically 10% from the measured ones, but small ones can be far off, and in four salts with nearly degenerate d orbitals Fe's Mössbauer splittings were mostly 1.6 to 3 times too large."}, "notes": ["The gradients are for atoms at rest. Vzz is the tensor's principal value of largest size. A coupling is the size of eQVzz/h, for the isotope's tabulated quadrupole moment Q (Stone, IAEA, INDC(NDS)-0833, 2021).", "Spin–orbit coupling is left out, which can move the gradients at and beside Au and Sn. In our tests it moved some heavy elements' by next to nothing, and Bi's in Bi₂Se₃ by over half."], "caution": "Some of these results are doubtful; see the notes after them.", "values": {"sites": {"Ti": {"Vzz_1e21_V_per_m2": -2.6, "asymmetry": 0.83, "Vzz_axis": "along ⟨100⟩", "isotope": "49Ti", "quadrupole_coupling_size_MHz": 15.5, "highest_NQR_line_MHz": 3.08}, "Au": {"Vzz_1e21_V_per_m2": null}, "Sn": {"Vzz_1e21_V_per_m2": -0.32, "asymmetry": 0.55}}}, "structure": {"cell": {"a": 5.153}, "sites": [["Ti", "6f", 0.2431, 0, 0.5], ["Au", "1a", 0, 0, 0], ["Sn", "1b", 0.5, 0.5, 0.5]], "relaxed_in": "r²SCAN", "starting_structure": "a calculated one from the Open Quantum Materials Database"}, "ground_state": {"method": "r²SCAN", "program": "dft", "energy_above_hull_meV_per_atom": 10, "magnetic_order": "antiferromagnetic"}, "notes_on_the_results": {"notes": ["In 10²¹ V/m², Vzz comes out as +0.11 (asymmetry 0.50) at Au. That isn't given as a value, since this run lacks the harder PAW data that we use for that element.", "At Sn, a coarser mesh of k-points may change the gradient by up to a quarter, or by 0.04 × 10²¹ V/m² where it is small.", "The gradients are those of the magnetic state, whose order, uneven filling of the orbitals or slight distortion can give a site a gradient or an asymmetry that the structure's symmetry forbids. Where it makes a site's atoms differ, the largest is given. Vzz runs from −2.60 to −2.28 at Ti. An NQR line leaves out the hyperfine field of that order, which would split it.", "Where the asymmetry is near 1, Vzz's sign and axis say little.", "The remaining notes are on the crystal's structure and ground state.", "Only some starts reach its moments, and DFT often gives such a metal moments that the real one lacks, so this one's may not be real.", "In its magnetic order, a distortion strains the crystal by up to 0.2%, which is averaged out in the structure that is given."]}, "run_times": {"this_property": ["r²SCAN single point with electric field gradients, 2 runs (16 atoms, spin-polarised): 50 s (320 k-points) and 77 s (700 k-points) on 16 vCPUs (AMD EPYC)."]}}